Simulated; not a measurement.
{"formula": "Sr4Cu2O7", "space_group": "P2_1/c", "property": "band gap under pressure", "method": {"name": "r²SCAN, from cells of slightly less and more volume with the shape and atoms relaxed, at 0 K", "program": "dft", "known_error": "In our tests of r²SCAN on nine mostly stiff crystals without moments, the gap's dE/d ln V was on average 1.0 eV from the measured one and its dE/dP 7 meV per GPa, though a soft crystal's error per GPa can be many times that."}, "notes": ["The remaining notes are on the crystal's structure and ground state.", "In our tests on oxides and fluorides of Cu or Ag that is beyond divalent, the gap in r²SCAN was typically 45 to 65% narrower than HSE06's, which may itself be too wide."], "caution": "Some of these results are doubtful; see the notes after them.", "values": {"gap_slope_with_pressure_meV_per_GPa": 0.9, "gap_slope_with_log_volume_eV": -0.1, "least_direct_gap_slope_with_log_volume_eV": null, "hydrostatic_bulk_modulus_GPa": 105}, "structure": {"cell": {"a": 6.711, "b": 5.449, "c": 10.74, "beta": 113.7}, "sites": [["Sr", "4e", 0.2876, 0.2247, 0.2051], ["Sr", "4e", 0.2876, 0.7339, 0.4397], ["Cu", "4e", 0.0006, 0.2437, 0.3831], ["O", "2a", 0, 0, 0], ["O", "4e", 0.0007, 0.5066, 0.7749], ["O", "4e", 0.3081, 0.7277, 0.1892], ["O", "4e", 0.3092, 0.2361, 0.4646]], "relaxed_in": "r²SCAN", "starting_structure": "a calculated one from the Materials Project"}, "ground_state": {"method": "r²SCAN", "program": "dft", "energy_above_hull_meV_per_atom": 0, "band_gap_eV": 1.09, "magnetic_order": "none"}, "notes_on_the_results": {"notes": ["With 2% less and more volume (steps of 0.02 in ln V), and the shape and atoms relaxed, the pressure changes by +2.20 and −2.00 GPa, which is a bulk modulus of 105 GPa. Each 1% of volume changes a by 0.24%, b by 0.42% and c by 0.35%, and the angles too.", "The r²SCAN gap changes by +2 meV when squeezed and by −2 meV when stretched, so dE/d ln V is −0.10 eV and dE/dP is 0.9 meV per GPa.", "The least direct gap changes by −12 meV when squeezed and by −40 meV when stretched. Those make no single slope. The squeezed side alone gives a dE/d ln V of 0.58 eV and the stretched side −1.98, and neither counts as a result.", "A slope of under 1 eV in the volume is within the method's error, so even its sign is unsure."]}, "run_times": {"this_property": ["r²SCAN relaxation in a fixed cell, 7 runs (26 atoms, 120 k-points): from 16 s (1 step) to 37 s (5 steps) on 16 vCPUs (AMD EPYC), summing to 3.0 min.", "r²SCAN single point with band energies, 3 runs (26 atoms, 36 k-points, bands at 56 k-points): 13 to 16 s each on 16 vCPUs (AMD EPYC), summing to 43 s.", "Together these used 60 vCPU-minutes."]}}